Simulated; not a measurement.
{"formula": "FeAl6Ge2", "space_group": "P-62m", "property": "a calculation that gave no result", "of": {"calculation": "the spins' linear response", "settings": {"transition": "Néel", "functional": "r2SCAN"}}, "method": {"name": "the spins' linear response, for the crystal as relaxed in r²SCAN", "program": "dft"}, "notes": ["The remaining notes are on the crystal's structure and ground state.", "r²SCAN puts the magnetic metals Cr, Fe and Co too low in energy beside many of their compounds, so one that has been made can seem unstable, most of all where that element is among its competing phases.", "r²SCAN can give a metal moments that are too large, or that the real one lacks, and can choose the wrong order."], "caution": "The crystal's structure or ground state is in some doubt; see the notes after the results.", "structure": {"cell": {"a": 6.725, "c": 3.629}, "sites": [["Fe", "1a", 0, 0, 0], ["Al", "3f", 0.3671, 0, 0], ["Al", "3g", 0.7527, 0, 0.5], ["Ge", "2d", "1/3", "2/3", 0.5]], "relaxed_in": "r²SCAN", "starting_structure": "a calculated one from the Alexandria database"}, "ground_state": {"method": "r²SCAN", "program": "dft", "energy_above_hull_meV_per_atom": 81, "magnetic_order": "antiferromagnetic", "kind_of_order_is_decided_in_this_method": false}, "notes_on_the_results": {"notes": ["The calculation in r²SCAN gave no ordering temperature. In this calculation the moments die, so there is nothing to couple.", "The remaining notes are on the crystal's structure and ground state.", "The magnetic order is undecided, since the lowest states are too close to rank with confidence."]}, "run_times": {"this_calculation": ["r²SCAN single point (18 atoms, 60 k-points, spin-polarised, light settings): 26 s on 4 vCPUs (AMD EPYC)."]}}